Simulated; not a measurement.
{"formula": "Tl3AtF2", "space_group": "P2_1/m", "property": "spin–orbit splittings at the band edges", "method": {"name": "r²SCAN with spin–orbit coupling", "program": "dft", "known_error": "In our tests on 11 semiconductors with no atom heavier than tellurium, r²SCAN's split-off energies were typically 5% under the measured ones (in Carrier and Wei, arXiv:cond-mat/0403409), while its gaps are usually too narrow, and its spin splittings have had only one test against measurement (Sakano et al., arXiv:1205.3005)."}, "notes": ["The bands, and so the gap, were made self-consistent with spin–orbit coupling, with no atom moved.", "The crystal has an inversion, which with time reversal keeps every level twofold, so no band's spins are split.", "Coordinates of k are in the reciprocal axes of the conventional cell.", "The remaining notes are on the crystal's structure and ground state.", "Nearly all the compounds of At from which the hull is built are copies of like elements' compounds, so a missing competing phase is likelier than usual.", "Spin–orbit coupling, left out unless a result names it, is strong in At. In our r²SCAN tests it raised four astatides' formation energies by 0.2 eV per At atom, lowered KAtF₄'s by as much, and narrowed the astatides' gaps by up to 0.9 eV.", "Without spin–orbit coupling, the gap in r²SCAN+rVV10 of a halide of Tl or Pb is typically about 10% too narrow.", "With spin–orbit coupling a gap in r²SCAN+rVV10 is usually too narrow, so it needn't be nearer the real one than the gap without."], "values": {"r²SCAN_gap_without_the_coupling_eV": 2.48, "r²SCAN_gap_with_the_coupling_eV": 1.76, "valence_top_at": "zone-boundary point k = (0.5, 0, −0.5)", "conduction_bottom_at": "near k = (0.27, 0, −0.06)", "valence_spin_splitting_meV": 0, "valence_spin_splitting_coefficient_α_eV_Å": 0, "conduction_spin_splitting_meV": 0, "conduction_spin_splitting_coefficient_α_eV_Å": 0}, "structure": {"cell": {"a": 7.253, "b": 6.287, "c": 7.385, "beta": 98.66}, "sites": [["Tl", "2e", 0.123, 0.25, 0.4499], ["Tl", "2e", 0.17, 0.25, 0.9354], ["Tl", "2e", 0.6273, 0.25, 0.7978], ["At", "2e", 0.625, 0.25, 0.3219], ["F", "4f", 0.0978, 0.5028, 0.1944]], "relaxed_in": "r²SCAN+rVV10", "starting_structure": "a guess, made by putting other elements into another crystal's structure, with its cell estimated from like compounds, by learned potentials and a fit to DFT's volumes"}, "ground_state": {"method": "r²SCAN+rVV10", "program": "dft", "energy_above_hull_meV_per_atom": 3, "magnetic_order": "none"}, "notes_on_the_results": {"notes": ["Without the coupling, neither edge is a threefold level that lies clear of the other bands, so no split-off energy is given."]}, "run_times": {"this_property": ["r²SCAN single point, 2 runs (12 atoms): 18 s (36 k-points) and 38 s (120 k-points) on 4 vCPUs (Intel Xeon).", "r²SCAN single point with band energies, 2 runs (12 atoms, 36 k-points): 6 s (bands at 92 k-points) and 12 s (bands at 58 k-points) on 16 vCPUs.", "r²SCAN single point with band energies (12 atoms, 36 k-points, bands at 38 k-points): 30 s on 4 vCPUs (Intel Xeon).", "r²SCAN+SOC single point with band energies (12 atoms, 36 k-points, with a search for the band edges over many further k-points): 11 min on 16 vCPUs (Intel Xeon).", "Together these used 3.2 vCPU-hours."]}}